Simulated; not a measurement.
{"material": "amorphous Ba₀.₆Al₀.₄O₁.₂ on InGaAs₂", "family": "amorphous insulators on silicon, germanium and other cubic channels", "design": {"channel": "InGaAs2", "host": "Ba", "guest": "Al", "share": 0.4, "nitrogen": 0}, "what": "one cell of amorphous Ba₀.₆Al₀.₄O₁.₂", "formula": "Al18Ba27O54", "method": "Quenched from the melt with the learned potential PET-MAD, which also gave the vibrations, and relaxed with its cell in r²SCAN (our DFT code). The gap with vibrations is from one snapshot, so its difference from the gap at rest is noisy. A gap is at Γ. It passes over one filled level for every 20 anions, and up to as many empty ones that are spread over fewer than ten atoms. Our DFT code is version 0.2.0, and VASP is version 6.6.1, in our patched build r10. PET-MAD gives forces in two ways, as the gradient of its energy and by a quicker direct prediction, which needn't agree with it. This cell was quenched with the gradient, and the glasses in the method's own check against measurements with the direct forces. The optical permittivity is from r²SCAN in VASP.", "check_against_measurements": {"summary": "This method failed its check, against internal photoemission from one group on 12 channels and photoemission from seven groups on silicon. Between channels, a change in the insulator's conduction edge over the channel's valence edge was 0.68 eV off (root mean square), where 0.5 was allowed and predicting no change gives 0.70. A change of insulator was 0.69 eV off for electrons, against 0.64, and 0.87 for holes, against 0.92. Without silica, both were about twice as far off as predicting no change. Against internal photoemission, the conduction edges of insulators other than silica lay 0.5 eV too low on silicon, on average, and 0.5 eV too high on germanium. Barriers for holes were 0.7 eV too high on average, and Al₂O₃'s and HfO₂'s on silicon 0.9 to 2.3 eV too high. Nine of the alloy channels weren't compared, SiGe among them. The channel's gap, which the barrier for electrons subtracts, is unchecked, as are the density, the permittivity and the bonds.", "properties": {}}, "caveats": ["By our own rule, a cell is partly crystallised if its cations' strongest Bragg peak is over half a perfect crystal's. Glassy ones have 0.15 to 0.4 of it, and some lie between.", "The hybrid's gaps of these glasses can miss those of real films by about 2 eV either way. Silica's is 9.9 eV against a measured 8.9 (Afanas'ev and Stesmans, 2000)."], "quench_ps": 13.8, "partly_crystallised": false, "density_g_cm3": 4.672, "optical_permittivity_zz": 3.183, "gap_ev": {"r2scan": 3.762, "hse06": 4.681, "dielectric_dependent_pbe0": 5.965, "dielectric_dependent_pbe0_with_vibrations": 5.929}, "cations": {"Al": {"anions_around": 4.0, "median_bond_angstrom": 1.764}, "Ba": {"anions_around": 5.741, "median_bond_angstrom": 2.734}}, "largest_force_left_ev_angstrom": 0.042, "structure_from_learned_potential": {"lattice_angstrom": [[12.152, 0.0, 0.0], [0.0, 12.152, 0.0], [0.0, 0.0, 12.152]], "sites_fractional": [["O", 0.5622, 0.1917, 0.0007], ["Ba", 0.1432, 0.7993, 0.8123], ["O", 0.2023, 0.6396, 0.2471], ["O", 0.6893, 0.3763, 0.5677], ["Ba", 0.3175, 0.7961, 0.0501], ["Ba", 0.8586, 0.8512, 0.2771], ["O", 0.4256, 0.9781, 0.5537], ["Ba", 0.5333, 0.1179, 0.1923], ["O", 0.6388, 0.8349, 0.3811], ["O", 0.7424, 0.228, 0.3952], ["Al", 0.8278, 0.181, 0.2857], ["O", 0.1284, 0.4982, 0.7261], ["Ba", 0.3214, 0.3014, 0.3832], ["O", 0.9014, 0.4363, 0.7292], ["O", 0.0568, 0.9905, 0.0404], ["Al", 0.8142, 0.3636, 0.0697], ["Al", 0.0369, 0.853, 0.0785], ["Al", 0.0194, 0.0902, 0.4385], ["O", 0.2641, 0.4274, 0.2141], ["Al", 0.326, 0.5584, 0.2546], ["O", 0.9606, 0.667, 0.7656], ["O", 0.9013, 0.4662, 0.3577], ["Ba", 0.5036, 0.5488, 0.9847], ["Al", 0.2876, 0.3183, 0.1128], ["O", 0.0968, 0.7423, 0.0063], ["O", 0.5295, 0.3213, 0.4061], ["Ba", 0.8296, 0.0365, 0.0131], ["O", 0.7608, 0.8051, 0.5845], ["O", 0.0804, 0.9766, 0.7094], ["Ba", 0.7486, 0.5977, 0.6894], ["Ba", 0.7433, 0.0111, 0.4778], ["O", 0.6086, 0.9597, 0.6979], ["Al", 0.2634, 0.5681, 0.7512], ["O", 0.3404, 0.2081, 0.1915], ["O", 0.5745, 0.6765, 0.5624], ["O", 0.8414, 0.9794, 0.6923], ["Ba", 0.0346, 0.3636, 0.2311], ["O", 0.7854, 0.2743, 0.9576], ["O", 0.9764, 0.1341, 0.5735], ["Ba", 0.2381, 0.0886, 0.6131], ["Ba", 0.4488, 0.7933, 0.7039], ["Al", 0.9062, 0.5939, 0.4205], ["Al", 0.6406, 0.7924, 0.9355], ["O", 0.9449, 0.1467, 0.8147], ["O", 0.1926, 0.2641, 0.7516], ["O", 0.4993, 0.7752, 0.9061], ["Ba", 0.4924, 0.4886, 0.5477], ["O", 0.269, 0.6813, 0.6641], ["Al", 0.9612, 0.0609, 0.7007], ["Ba", 0.1596, 0.0921, 0.902], ["O", 0.412, 0.9321, 0.2], ["O", 0.7748, 0.057, 0.2373], ["O", 0.2893, 0.933, 0.8947], ["Ba", 0.1701, 0.5378, 0.0351], ["O", 0.1544, 0.2833, 0.0608], ["O", 0.6755, 0.6807, 0.0205], ["O", 0.9626, 0.185, 0.3423], ["Ba", 0.6962, 0.443, 0.3004], ["Al", 0.9911, 0.5459, 0.6982], ["O", 0.2871, 0.608, 0.8844], ["O", 0.8945, 0.8333, 0.079], ["O", 0.7683, 0.6417, 0.4228], ["Al", 0.1996, 0.3766, 0.6659], ["O", 0.0918, 0.8496, 0.213], ["O", 0.9273, 0.4505, 0.0508], ["Ba", 0.1885, 0.5862, 0.4896], ["O", 0.9957, 0.6916, 0.3618], ["Al", 0.7343, 0.8849, 0.7065], ["Ba", 0.8772, 0.6565, 0.9709], ["O", 0.1908, 0.7929, 0.4251], ["Ba", 0.9272, 0.3378, 0.5246], ["O", 0.3657, 0.5322, 0.391], ["O", 0.6066, 0.1527, 0.5689], ["Ba", 0.1914, 0.0477, 0.2149], ["Ba", 0.0096, 0.3268, 0.8805], ["O", 0.6005, 0.377, 0.8545], ["Al", 0.5167, 0.0567, 0.6337], ["O", 0.9624, 0.5746, 0.5563], ["Ba", 0.402, 0.2995, 0.8356], ["O", 0.8349, 0.2878, 0.1894], ["O", 0.4226, 0.6267, 0.1703], ["O", 0.4361, 0.1211, 0.7326], ["O", 0.6728, 0.4066, 0.0832], ["O", 0.7217, 0.7881, 0.8136], ["Ba", 0.0005, 0.8214, 0.5631], ["Al", 0.6399, 0.3089, 0.976], ["Ba", 0.4877, 0.0099, 0.9072], ["Al", 0.6357, 0.2678, 0.4861], ["O", 0.1667, 0.3641, 0.5286], ["Al", 0.1224, 0.7462, 0.3069], ["Ba", 0.7398, 0.2559, 0.7433], ["O", 0.1629, 0.0973, 0.4168], ["O", 0.3575, 0.3913, 0.0124], ["O", 0.6503, 0.9165, 0.0112], ["Ba", 0.3911, 0.8499, 0.399], ["Al", 0.6772, 0.7403, 0.4821], ["O", 0.3283, 0.4507, 0.6892], ["Ba", 0.5801, 0.7902, 0.1806], ["O", 0.9508, 0.9637, 0.4252]]}, "structure_after_r2scan": {"lattice_angstrom": [[11.847, -0.363, -0.006], [-0.363, 11.985, 0.344], [-0.006, 0.344, 12.682]], "sites_fractional": [["O", 0.5679, 0.2037, 0.9744], ["Ba", 0.1732, 0.8149, 0.8293], ["O", 0.186, 0.6258, 0.2374], ["O", 0.6755, 0.324, 0.5685], ["Ba", 0.3076, 0.828, 0.0981], ["Ba", 0.8705, 0.8455, 0.2983], ["O", 0.3968, 0.959, 0.6075], ["Ba", 0.5282, 0.1441, 0.1731], ["O", 0.6307, 0.8246, 0.4011], ["O", 0.7485, 0.2176, 0.392], ["Al", 0.8357, 0.1783, 0.2885], ["O", 0.1199, 0.4845, 0.7169], ["Ba", 0.3197, 0.2961, 0.3685], ["O", 0.8845, 0.4231, 0.7218], ["O", 0.0318, 0.9961, 0.0486], ["Al", 0.8233, 0.3668, 0.0742], ["Al", 0.0225, 0.853, 0.0855], ["Al", 0.0315, 0.0944, 0.4472], ["O", 0.2669, 0.428, 0.1966], ["Al", 0.32, 0.5604, 0.2465], ["O", 0.9559, 0.6515, 0.7654], ["O", 0.9024, 0.4662, 0.3684], ["Ba", 0.4717, 0.5624, 0.9836], ["Al", 0.2737, 0.3151, 0.1072], ["O", 0.0808, 0.7552, 0.0068], ["O", 0.5384, 0.3191, 0.3814], ["Ba", 0.8222, 0.044, 0.0296], ["O", 0.7621, 0.7894, 0.5902], ["O", 0.0908, 0.9899, 0.7287], ["Ba", 0.7247, 0.5716, 0.7265], ["Ba", 0.7466, 0.9984, 0.4784], ["O", 0.6225, 0.9551, 0.6757], ["Al", 0.2459, 0.5751, 0.751], ["O", 0.3274, 0.2033, 0.1857], ["O", 0.5837, 0.6362, 0.5699], ["O", 0.8581, 0.9636, 0.6829], ["Ba", 0.0384, 0.3883, 0.24], ["O", 0.7968, 0.2878, 0.9614], ["O", 0.9937, 0.1368, 0.5749], ["Ba", 0.241, 0.1085, 0.6178], ["Ba", 0.4581, 0.7692, 0.6854], ["Al", 0.9122, 0.5935, 0.4276], ["Al", 0.6299, 0.7932, 0.9243], ["O", 0.9303, 0.1521, 0.801], ["O", 0.2037, 0.2637, 0.7605], ["O", 0.4889, 0.7808, 0.8812], ["Ba", 0.4827, 0.4577, 0.5359], ["O", 0.2443, 0.6938, 0.666], ["Al", 0.9682, 0.0644, 0.7024], ["Ba", 0.1516, 0.104, 0.9138], ["O", 0.4533, 0.9431, 0.1998], ["O", 0.7878, 0.0504, 0.2412], ["O", 0.2876, 0.9611, 0.9356], ["Ba", 0.1515, 0.5522, 0.0365], ["O", 0.1305, 0.2731, 0.0794], ["O", 0.6554, 0.6818, 0.0143], ["O", 0.9742, 0.1853, 0.3446], ["Ba", 0.6995, 0.4435, 0.2888], ["Al", 0.9818, 0.5378, 0.6929], ["O", 0.2632, 0.6106, 0.8791], ["O", 0.8778, 0.8184, 0.1052], ["O", 0.7764, 0.6463, 0.4173], ["Al", 0.2135, 0.3787, 0.6727], ["O", 0.0995, 0.8495, 0.2073], ["O", 0.9355, 0.4663, 0.0554], ["Ba", 0.2028, 0.5928, 0.4913], ["O", 0.0122, 0.6946, 0.3732], ["Al", 0.7402, 0.8726, 0.7008], ["Ba", 0.8641, 0.6649, 0.9693], ["O", 0.24, 0.7838, 0.3865], ["Ba", 0.9036, 0.3295, 0.5315], ["O", 0.3629, 0.5244, 0.3755], ["O", 0.563, 0.1087, 0.5042], ["Ba", 0.1389, 0.0788, 0.2153], ["Ba", 0.0026, 0.3327, 0.8754], ["O", 0.6179, 0.4112, 0.8525], ["Al", 0.5172, 0.0467, 0.628], ["O", 0.9684, 0.5718, 0.5565], ["Ba", 0.4161, 0.3039, 0.8335], ["O", 0.8396, 0.2902, 0.1931], ["O", 0.4116, 0.642, 0.1592], ["O", 0.4959, 0.1465, 0.7198], ["O", 0.6792, 0.4057, 0.0819], ["O", 0.7191, 0.7811, 0.8122], ["Ba", 0.9961, 0.8143, 0.5916], ["Al", 0.6508, 0.3294, 0.9666], ["Ba", 0.4888, 0.0093, 0.8919], ["Al", 0.6257, 0.2418, 0.4654], ["O", 0.2179, 0.3586, 0.54], ["Al", 0.1346, 0.7423, 0.2997], ["Ba", 0.72, 0.2323, 0.7531], ["O", 0.1781, 0.1079, 0.4224], ["O", 0.3461, 0.3729, 0.9979], ["O", 0.6508, 0.918, 0.9908], ["Ba", 0.4106, 0.9064, 0.4021], ["Al", 0.6804, 0.7211, 0.4906], ["O", 0.3346, 0.4734, 0.7024], ["Ba", 0.6005, 0.7974, 0.1787], ["O", 0.9658, 0.9607, 0.4375]]}, "run_times": ["r²SCAN and HSE06 on the channel's crystal in our DFT code (8 atoms): 279 s on 16 vCPUs (AMD EPYC).", "melt and quench of the insulator on the channel with PET-MAD, 10 runs (243 atoms): 943 to 1,547 s each on 16 vCPUs (AMD EPYC).", "r²SCAN relaxation of the stack in our DFT code, 10 runs (243 atoms): 413 to 947 s each on 16 vCPUs (AMD EPYC, Intel Xeon).", "melt, quench and vibrations of the glass with PET-MAD, on its energy's gradient, 6 runs (99 atoms): 3,302 to 3,413 s each on 4 vCPUs (AMD EPYC).", "r²SCAN relaxation of the glass in our DFT code, 6 runs (99 atoms): 122 to 548 s each on 16 vCPUs (AMD EPYC).", "levels of the glass in our DFT code, once with HSE06 and twice with dielectric-dependent PBE0, 6 runs (99 atoms): 200 to 406 s each on 16 vCPUs (AMD EPYC)."]}